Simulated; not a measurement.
{"formula": "BaGaSnH", "space_group": "P3m1", "property": "band gap under pressure", "method": {"name": "r²SCAN, from cells of slightly less and more volume with the shape and atoms relaxed, at 0 K", "program": "dft", "known_error": "In our tests of r²SCAN on nine mostly stiff crystals without moments, the gap's dE/d ln V was on average 1.0 eV from the measured one and its dE/dP 7 meV per GPa, though a soft crystal's error per GPa can be many times that."}, "notes": ["The slopes leave out spin–orbit coupling, which can change them.", "The remaining notes are on the crystal's structure and ground state.", "With spin–orbit coupling a gap in r²SCAN is usually too narrow, so it needn't be nearer the real one than the gap without."], "structure": {"cell": {"a": 4.561, "c": 5.387}, "sites": [["Ba", "1a", 0, 0, 0], ["Ga", "1b", "1/3", "2/3", 0.4172], ["Sn", "1c", "2/3", "1/3", 0.5419], ["H", "1b", "1/3", "2/3", 0.0985]], "relaxed_in": "r²SCAN", "starting_structure": "a calculated one from the Materials Project"}, "values": {"gap_slope_with_pressure_meV_per_GPa": 103, "gap_slope_with_log_volume_eV": -4.09, "least_direct_gap_slope_with_log_volume_eV": -4.09, "hydrostatic_bulk_modulus_GPa": 39.6}, "ground_state": {"method": "r²SCAN", "program": "dft", "energy_above_hull_meV_per_atom": 0, "band_gap_eV": 0.55, "band_gap_with_spin_orbit_eV": 0.42, "magnetic_order": "none"}, "notes_on_the_results": {"notes": ["With 2% less and more volume (steps of 0.02 in ln V), and the shape and atoms relaxed, the pressure changes by +0.83 and −0.76 GPa, which is a bulk modulus of 39.6 GPa. Each 1% of volume changes a by 0.22% and c by 0.56%.", "The r²SCAN gap changes by +83 meV when squeezed and by −81 meV when stretched, so dE/d ln V is −4.09 eV and dE/dP is 103.2 meV per GPa.", "The gap stays direct, so the least direct gap has nearly the same slope.", "The remaining notes are on the crystal's structure and ground state.", "At its size, the gap in r²SCAN is typically 20 to 40% too narrow, by our tests, and can be under half the real one."]}, "run_times": {"this_property": ["r²SCAN relaxation in a fixed cell, 5 runs (4 atoms, 448 k-points): from 12 s (1 step) to 20 s (4 steps) on 4 vCPUs (AMD EPYC), summing to 77 s.", "r²SCAN single point with band energies, 3 runs (4 atoms, 288 k-points, bands at 55 k-points): 13 to 15 s each on 4 vCPUs (AMD EPYC), summing to 43 s.", "Together these used 8.0 vCPU-minutes."]}}